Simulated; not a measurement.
{"step": "AlH3Cl* → AlH2Cl* + H*", "face": "γ-TiAl(110)", "about": "Part of a network of reactions for the thermal atomic layer deposition of TiAl on itself. The slab was cut from the crystal at rev-vdW-DF2's lattice (a = 2.808, c = 4.064 Å), and is 8.4 Å thick, with its lowest 57% of atoms held and Al outermost. Its indices are those of the usual four-atom cell, whose a is √2 times that one. In rev-vdW-DF2 it had the lowest surface energy, by only 1 to 3%, of 8 endings of 5 low-index faces that aren't polar, each in its smallest cell, at chemical potentials midway between those of the film's equilibria with its two neighbouring solids. In rev-vdW-DF2's tests of this slab with Cl, CO and an adatom, a finer k-mesh than the energies' moved an energy of adsorption by up to 0.02 eV (1.3%), a wider cell (where the site was the same) by 0.02 eV (1.4%), and more held layers by 0.09 eV (6.0%), where the percentages are of those energies' mean size. The film is taken to be this form of the crystal, though it may grow in another, or be amorphous. The clean slab has no moment in rev-vdW-DF2, but r²SCAN+rVV10 has a magnetic state that is 5 meV an atom lower, which isn't used.", "method": "Plane-wave PAW DFT in our DFT code. rev-vdW-DF2 made the structures and vibrations, from starts that learned potentials proposed, and r²SCAN+rVV10, optB88-vdW and RPBE are single points on those structures. optB88-vdW is close kin to rev-vdW-DF2, so their agreement shows little, and RPBE has no dispersion, so it binds large fragments too weakly. A star marks what is adsorbed. Each fragment is alone in its cell on a clean face, where a film that grows is crowded and rough. Energies are electronic, with no zero-point energy unless they say so. The slab is Al48Ti36, with its lowest 48 atoms held, in a cell of 1.37 nm² by 25 Å, with a dipole correction. Its k-mesh is 2×2 shifted for structures and 3×3 for energies, which are extrapolated from a Gaussian smearing of 0.2 eV. Each energy had a search for lower electronic states. rev-vdW-DF2's also tested for a magnet, and the other methods have spin only where it found one. Wavenumbers are with the slab held still, so by the reduced mass the stretch of a bond to one of its atoms is too low, by up to about half where that atom is much the lighter. Reactants and products are each at their lowest found, and apart, from runs that aren't among those timed here. Atoms count as bonded within 1.22 times the sum of their covalent radii plus 0.1 Å, and hollows of different stacking aren't told apart.", "search": "The learned potential PET-MAD began 18 scans and 40 guesses with the bonds half made, and refined the lowest, which it also tried at 24 other places. Another learned potential climbed from 32 copies of the lowest tops. DFT tried 3 of the lowest paths, and a lower one may exist. Moves between sites and conformers are taken to be faster than the step. One calculator jumped between all these structures, which is the likely cause of any warning on its trajectory's energy.", "known_errors": ["Against 15 barriers of small molecules on Ru, Rh, Ir and NiAl, derived from measurements (three are those of functionals that match molecular beams, one of them RPBE), the mean absolute error was 0.41 eV (46% of the mean size) in rev-vdW-DF2, 0.50 (55%) in r²SCAN+rVV10, 0.35 (39%) in optB88-vdW and 0.16 (18%) in RPBE. On average rev-vdW-DF2 put the 7 from the gas 0.56 eV (77%) too low, the 5 splittings on the surface 0.29 eV (31%) too low and the 3 recombinations 0.28 eV (22%) too high. In rev-vdW-DF2, 29 differences between them of over 0.2 eV (0.87 on average) were 58% off, and 86% had the right sign. So rev-vdW-DF2 missed our pass mark (0.2 eV and 25%, with differences under 50% off and 85% right in sign). RPBE met it. Trends between faces are barely tested. No measured case had a halogen, a precursor or a large ligand, or was on Mo or a silicide.", "In all 26 whole reactions that were checked against tabulated enthalpies (of metal halides, carbonyls and RuO₄), all four methods put the way from the gaseous precursor to the film too far uphill, by a mean 1.6 to 1.9 eV a molecule (47% to 57% of the mean size). Their spread doesn't show this error, and how it's shared among the steps is unknown.", "A random 162 steps were searched again on PET-MAD alone, about three times as hard and from another seed. In rev-vdW-DF2 its top was over 0.1 eV lower (about 14% of a typical barrier) in 24, and that much higher in 11. Only 10 of the lower ones were converged saddles that lead to the products, and those were at most 0.5 eV lower.", "As a test of the program alone, VASP made r²SCAN+rVV10 single points on the same structures for 1099 steps of smaller fragments without spin. Its barriers differed from our DFT code's by a mean 0.004 eV (0.6% of their mean size), and by at most 0.03."], "outcome": "The top is a saddle that was converged on DFT's forces, with a negative curvature along its mode. DFT relaxations from its two sides gave the structures before and after it. Those could stop at 0.05 eV/Å, so either may be a shelf and no true minimum.", "top_above_the_reactants_eV": {"rev-vdW-DF2": 0.13, "r²SCAN+rVV10": 0.13, "optB88-vdW": 0.18, "RPBE": 0.2, "range": "0.07 eV, 44% of their mean size (0.05 eV without RPBE)"}, "reaction_energy_eV": {"rev-vdW-DF2": -0.3, "r²SCAN+rVV10": -0.31, "optB88-vdW": -0.25, "RPBE": -0.21, "range": "0.10 eV, 37% of their mean size (0.06 eV without RPBE)", "signs": "agree"}, "rates": {"about": "By transition-state theory, at kT/h over the highest in free energy of the top and the two sides, with no tunnelling, diffusion or count of equivalent paths. Where two fragments meet, a constant is per site, and is to be multiplied by both coverages. The adsorbate's atoms vibrate harmonically on a rigid slab, with imaginary modes and those under 50 cm⁻¹ raised to that, which understates the entropy of what is loosely bound.", "°C": [200, 300, 400], "forward": {"rev-vdW-DF2_zero_point_change_to_the_top_eV": -0.07, "rev-vdW-DF2_prefactor_over_the_top_at_300_°C_per_s": "8.3e+12", "log10_rate_constant_per_s": {"rev-vdW-DF2": [12.3, 12.4, 12.6], "r²SCAN+rVV10": [12.3, 12.4, 12.5], "optB88-vdW": [11.7, 11.9, 12.1], "RPBE": [11.5, 11.8, 12.0], "range": [0.8, 0.6, 0.6], "range_without_RPBE": [0.6, 0.5, 0.5]}}, "backward": {"rev-vdW-DF2_zero_point_change_to_the_top_eV": -0.08, "rev-vdW-DF2_prefactor_over_the_top_at_300_°C_per_s": "9.0e+12", "log10_rate_constant_per_s": {"rev-vdW-DF2": [9.2, 9.9, 10.4], "r²SCAN+rVV10": [9.0, 9.8, 10.3], "optB88-vdW": [9.1, 9.9, 10.4], "RPBE": [9.4, 10.1, 10.5], "range": [0.4, 0.3, 0.2], "range_without_RPBE": [0.2, 0.1, 0.1]}}}, "in_rev-vdW-DF2": {"apart": {"AlH3Cl*": "Al to 4 Al and 1 Ti; H to 2 Ti; H to 1 Al (×2)", "AlH2Cl*": "Al to 4 Al and 1 Ti; H to 1 Al and 2 Ti; H to 1 Al", "H*": "H to 1 Al and 2 Ti"}, "along_the_path": {"before": {"eV_against_the_top_on_the_structures_mesh": -0.03, "parting_Al1–H4_Å": 1.93, "bonded": "Al to 2 Al and 2 Ti; H to 1 Al and 1 Ti (×2); H to 1 Al"}, "top": {"eV_against_the_top_on_the_structures_mesh": 0.0, "parting_Al1–H4_Å": 2.3, "bonded": "Al to 2 Al and 2 Ti; H to 1 Ti; H to 1 Al and 1 Ti; H to 1 Al"}, "after": {"eV_against_the_top_on_the_structures_mesh": -0.28, "parting_Al1–H4_Å": 3.21, "bonded": "Al to 2 Al and 2 Ti; H to 1 Al and 1 Ti; H to 1 Al and 2 Ti; H to 1 Al"}}, "at_the_top": {"bonds_to_the_slab_Å": {"Al1–Al(s)": [2.57, 2.7], "Al1–Ti(s)": [2.71, 2.77], "H3–Ti(s)": [1.87], "H4–Al(s)": [1.84], "H4–Ti(s)": [1.89], "H5–Al(s)": [1.72]}, "own_bonds_Å": {"Al1–Cl2": 2.14, "Al1–H3": 1.89, "Al1–H5": 1.79}, "bader_charge_e": -1.96, "bader_charges_e": {"Al1": 1.22, "Cl2": -0.81, "H3": -0.76, "H4": -0.74, "H5": -0.86}, "work_function_eV": {"clean": 4.29, "with_it": 4.62}, "d_band_centre_of_the_bonded_atoms_when_clean_eV": 1.13, "largest_move_of_a_slab_atom_Å": 0.48, "wavenumbers_cm-1": "426i 45 56 145 169 271 479 501 598 753 845 1118 1198 1255 1388", "structure_Å": "Al1 0.00 0.00 1.23; Cl2 0.91 0.11 3.16; H3 -0.38 -1.76 0.65; H4 -0.41 2.14 0.48; H5 -1.71 0.02 1.76; Ti(s) 0.12 -1.38 -1.11; Ti(s) 0.08 1.37 -1.18; Al(s) 2.39 0.01 -0.02; Al(s) -2.34 0.00 0.16; Al(s) -2.05 2.80 -0.02"}}, "doubts": ["Some of these results are doubtful; see the notes after them."], "notes_on_the_results": {"doubts": ["AlH3Cl* is 0.11 eV higher in rev-vdW-DF2 in the lowest pose found with no bond past the usual limit.", "AlH2Cl* is 0.14 eV higher in rev-vdW-DF2 in the lowest pose found with no bond past the usual limit."]}, "run_times": ["a search for a fragment's poses with the learned potential PET-MAD (89 atoms): 257 s on 16 vCPUs (Intel Xeon).", "a search for a step's saddles with the learned potential PET-MAD (89 atoms): 803 s on 16 vCPUs (AMD EPYC).", "rev-vdW-DF2 search for a saddle and its ends in our DFT code, with the learned potential PET-MAD choosing the steps, 2 runs (89 atoms): 191 to 1,209 s each on 16 vCPUs (AMD EPYC, Intel Xeon).", "rev-vdW-DF2 relaxation of a slab in our DFT code (84 atoms): 24 s on 16 vCPUs (AMD EPYC).", "rev-vdW-DF2 single point on a slab in our DFT code, with a search for lower electronic states, 3 runs (84 to 89 atoms): 22 to 264 s each on 16 vCPUs (AMD EPYC).", "r²SCAN+rVV10 single point on a slab in our DFT code, with a search for lower electronic states, 2 runs (84 to 89 atoms): 85 to 107 s each on 16 vCPUs (AMD EPYC).", "optB88-vdW single point on a slab in our DFT code, with a search for lower electronic states, 2 runs (84 to 89 atoms): 35 to 115 s each on 16 vCPUs (AMD EPYC, Intel Xeon).", "RPBE single point on a slab in our DFT code, with a search for lower electronic states, 2 runs (84 to 89 atoms): 26 to 32 s each on 16 vCPUs (AMD EPYC).", "searches for saddles and their ends with a learned potential, and not DFT (89 atoms): 23 s on one shared H100.", "rev-vdW-DF2 force constants of an adsorbate by finite differences in our DFT code (89 atoms): 546 s on 16 vCPUs (Intel Xeon)."]}